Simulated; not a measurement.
{"formula": "Ca2Sb2S5", "space_group": "P2_1/c", "property": "point defect", "of": {"defect": "Ca vacancy", "site": ["Ca", "4e", 0.3342, 0.231, 0.1672]}, "method": {"name": "HSE06 supercell at one k-point, with the atoms held where r²SCAN+rVV10 left them after a search in PBEsol, and corrected for its size", "program": "VASP 6.6.1, with our DFT code for the band gap and the permittivities, and pydefect 0.10.1 for the correction"}, "notes": ["Charges from +4 to −2 were calculated, in a supercell of 72 atoms whose images lie 11.4 Å apart. There, at one mean-value k-point, away from Γ, VASP relaxed 64 defect structures with PBEsol, and then, with r²SCAN+rVV10, the best at each charge that the defect held. A relaxation stops, often at its first step in the second functional, once it is predicted to gain under 4 meV more in the first or 8 meV in the second, and that gain is counted. One that runs out of steps may have up to 50 meV left. The size correction (after Kumagai and Oba) uses a static permittivity of 12.1 to 19.0 by axis. Of two sites it is on the one that is lowest at a charge of −2, by 0.04 eV in PBEsol. Its other charges were started only there, and on another site its levels may differ.", "At a charge of 0 or above, the vacancy's holes can bond the anions around it in many ways. So further starting structures brought those anions together, or moved one towards the empty site. The most promising new structures, if any, were also relaxed in r²SCAN+rVV10, and count where it finds them clearly lower. A still lower one isn't ruled out.", "Only the nearest neighbours are listed, so longer bonds may be left out.", "The remaining notes are on the crystal's structure and ground state.", "The gap in r²SCAN+rVV10 is typically 20 to 30% too narrow, by our tests."], "caution": "Some of these results are doubtful; see the notes after them.", "structure": {"cell": {"a": 15.04, "b": 5.689, "c": 11.33, "beta": 111.17}, "sites": [["Ca", "4e", 0.1059, 0.2211, 0.3068], ["Ca", "4e", 0.3342, 0.231, 0.1672], ["Sb", "4e", 0.124, 0.7421, 0.5721], ["Sb", "4e", 0.3846, 0.6596, 0.9467], ["S", "4e", 0.0976, 0.7225, 0.2754], ["S", "4e", 0.1209, 0.191, 0.0633], ["S", "4e", 0.2983, 0.7309, 0.1581], ["S", "4e", 0.3044, 0.2206, 0.4033], ["S", "4e", 0.4998, 0.0111, 0.6534]], "relaxed_in": "r²SCAN+rVV10", "starting_structure": "a measured one from the Crystallography Open Database"}, "values": {"host_band_gap_eV": 2.14, "stable_charges": null, "transition_levels": [{"charges": "+2/-2", "above_valence_band_eV": null, "below_conduction_band_eV": null}]}, "ground_state": {"method": "r²SCAN+rVV10", "program": "our DFT code", "energy_above_hull_meV_per_atom": 1, "magnetic_order": "none"}, "notes_on_the_results": {"notes": ["VASP then ran HSE06 on five of the defect's structures and on the perfect cell, with the atoms held. Those are the states that were stable in r²SCAN or might become so, and the hybrid hasn't tested any other charge. The valence-band top is the perfect cell's highest level, moved by r²SCAN's step from its k-point to the true top, and the gap of 2.1 eV is HSE06's by our DFT code. These values leave out spin–orbit coupling, which narrows the ground state's gap by 0.05 eV.", "As the Fermi level rises through the gap, the defect's charge seems to go from +2 to −2. (+2/−2) isn't settled: at a charge of −1, the search for a trapped hole found only one that has at most a quarter of its orbital on any one atom, and whose depth this method can't give. Such a carrier can still be a small polaron that one atom shares with its neighbours. By r²SCAN or r²SCAN+rVV10, with the self-interaction taken out, most that we examined had over two thirds of their orbital on seven atoms. Whatever that state's energy, the charges 0 and −2 cross 0.46 eV above the valence-band top and 1.68 eV below the conduction-band bottom. The charge of +2 may not be stable at all, since the state at a charge of −1 may lie lower.", "Counting from the valence-band top, the study from r²SCAN+rVV10's energies, in the same gap, has (+2/−2) unsettled at 0.41 eV. Not all of that study's levels are settled.", "At a charge of −2, its 7 nearest S (at first 2.87 to 3.00 Å away) move by up to 0.3 Å outwards. At a charge of +2, one S atom nearby moves 2.3 Å towards the site, and then has 2 S at 2.05 to 2.09 Å.", "These further numbers aren't settled. By HSE06's own states, at +3, +2, +1, 0 and −2, (+2/−2) lies 0.54 eV above the valence-band top."], "on_the_method": {"known_error": "This sort of defect wasn't checked systematically, but donors' levels deeper than 0.1 eV were 0.3 eV from measured ones on average, and anion vacancies' 0.5 eV."}}, "run_times": {"this_property": ["Our DFT code, r²SCAN single point (36 atoms, 12 k-points): 28 s on 4 vCPUs (AMD EPYC).", "Our DFT code, r²SCAN single point (36 atoms, 48 k-points): 23 s on 16 vCPUs (AMD EPYC).", "Our DFT code, r²SCAN single point with band energies, 6 runs (36 atoms, 12 k-points): from 13 s (bands at 10 k-points) to 52 s (bands at 60 k-points) on 16 vCPUs (AMD EPYC), summing to 2.6 min.", "Our DFT code, HSE06 single point with band energies (36 atoms, 12 k-points, bands at 2 k-points): 3.6 min on 32 vCPUs (Intel Xeon).", "Our DFT code, r²SCAN single point with band energies (36 atoms, 30 k-points, bands at 4 k-points): 25 s on 16 vCPUs (Intel Xeon).", "Our DFT code, r²SCAN DFPT Γ-point phonons, permittivity and Born charges with their ground state (36 atoms, 18 k-points): 92 min on 16 vCPUs (Intel Xeon).", "pydefect, finite-size charge corrections, 60 runs: 2 to 4 s each on 4 vCPUs, summing to 2.2 min.", "Its runs, timed or not, include those on the perfect crystal, and the semilocal search for the defect's structures."]}}